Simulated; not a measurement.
{"series": "Wet etching by HF, with 1 further water molecule: Si(OH)₃ bound to SiH₃ through a bridge", "what_changes": "the bridge", "about": "These values are gathered from the members' own records, and the series may have further members that aren't given here. A pair of members is compared in the methods that have both. The methods disagree on it if two put it in opposite orders, each by more than any stated margin, and it's otherwise too close to tell if one is within that margin. Signs are counted likewise. A percentage is null where the mean size is within the margin. Agreement between methods doesn't show that they're right.", "quantities": [{"quantity": "the free-energy barrier at 25 °C, in kJ/mol, as the largest rise from the separate reactants, their complex or an intermediate", "methods_and_checks": ["Each cluster is a free molecule, whose name gives the bond that breaks after a dash, or as atoms 1 and 2 of its SMILES, and one step's rate isn't a film's etch rate. The functionals' values are def2-TZVPD single points by PySCF 2.15.1, in SMD water unless another continuum is named, on B3LYP-D4's structures, which a learned potential proposed, and with B3LYP-D4's vibrations. Any CCSD(T) is Psi4 1.11's DLPNO, with MP2's correction to the basis limit and ωB97M-V's solvation. The separate reactants are the cluster alone, and the etchant with its waters, each at 1 mol/L but for water, which is pure. Every method's barrier is along the path whose top is the lowest found by ωB97M-V, though it may start from a minimum beside that path, and every method's highest free energy is on that same path, which needn't be the lowest by the other methods. These calculations missed their check against measurements. ωB97M-V's barriers are 13 kJ/mol (17%) off on average for molecules in water, and order 49 of 53 clearly different pairs rightly, but its differences are about as far off as the measured ones are large. Against films' etch rates it's 27 kJ/mol (30%) off for Si, Ge and their compounds, and 44 (54%) too low for metals' oxides. It orders only 24 of 35 clear pairs of films rightly, and wrongly makes nitride faster than silica in dilute HF, and Ge slower than Si in H₂O₂."], "members": [{"member": "Si(OH)₃–OSiH₃", "note": "Associative.", "ωB97M-V": 73.0, "PBE0-D3(BJ)": 76.4, "r²SCAN-D4": 65.0, "LC-ωPBE-D3(BJ)": 78.0, "CCSD(T)": 82.2, "ωB97M-V in C-PCM": 80.8}, {"member": "Si(OH)₃–NHSiH₃", "note": "Associative.", "ωB97M-V": 61.7, "PBE0-D3(BJ)": 63.7, "r²SCAN-D4": 55.7, "LC-ωPBE-D3(BJ)": 63.3, "CCSD(T)": 70.2, "ωB97M-V in C-PCM": 65.5}, {"member": "Si(OH)₃–CH₂SiH₃", "note": "Dissociative.", "ωB97M-V": 164.6, "PBE0-D3(BJ)": 157.5, "r²SCAN-D4": 144.1, "LC-ωPBE-D3(BJ)": 164.7, "CCSD(T)": 175.3, "ωB97M-V in C-PCM": 167.0}], "agreement": {"margin": 4.0, "all methods": {"on_each_member's_sign": {"agree": 3, "disagree": 0}, "on_each_pair's_order": {"agree": 3, "disagree": 0}}, "PBE0-D3(BJ) against ωB97M-V": {"on_each_member's_sign": {"agree": 3, "disagree": 0}, "on_each_pair's_order": {"agree": 3, "disagree": 0}, "mean_difference": -0.567, "mean_absolute_difference_as_percent_of_the_mean_size": 4.2, "mean_absolute_difference_in_changes_between_members_as_percent_of_their_mean_size": 10.2}, "r²SCAN-D4 against ωB97M-V": {"on_each_member's_sign": {"agree": 3, "disagree": 0}, "on_each_pair's_order": {"agree": 3, "disagree": 0}, "mean_difference": -11.5, "mean_absolute_difference_as_percent_of_the_mean_size": 11.5, "mean_absolute_difference_in_changes_between_members_as_percent_of_their_mean_size": 14.1}, "LC-ωPBE-D3(BJ) against ωB97M-V": {"on_each_member's_sign": {"agree": 3, "disagree": 0}, "on_each_pair's_order": {"agree": 3, "disagree": 0}, "mean_difference": 2.23, "mean_absolute_difference_as_percent_of_the_mean_size": 2.2, "mean_absolute_difference_in_changes_between_members_as_percent_of_their_mean_size": 4.8}, "CCSD(T) against ωB97M-V": {"on_each_member's_sign": {"agree": 3, "disagree": 0}, "on_each_pair's_order": {"agree": 3, "disagree": 0}, "mean_difference": 9.47, "mean_absolute_difference_as_percent_of_the_mean_size": 9.5, "mean_absolute_difference_in_changes_between_members_as_percent_of_their_mean_size": 2.1}, "ωB97M-V in C-PCM against ωB97M-V": {"on_each_member's_sign": {"agree": 3, "disagree": 0}, "on_each_pair's_order": {"agree": 3, "disagree": 0}, "mean_difference": 4.67, "mean_absolute_difference_as_percent_of_the_mean_size": 4.7, "mean_absolute_difference_in_changes_between_members_as_percent_of_their_mean_size": 5.2}}}, {"quantity": "the path's highest free energy above the separate reactants at 25 °C, in kJ/mol", "methods_and_checks": ["Each cluster is a free molecule, whose name gives the bond that breaks after a dash, or as atoms 1 and 2 of its SMILES, and one step's rate isn't a film's etch rate. The functionals' values are def2-TZVPD single points by PySCF 2.15.1, in SMD water unless another continuum is named, on B3LYP-D4's structures, which a learned potential proposed, and with B3LYP-D4's vibrations. Any CCSD(T) is Psi4 1.11's DLPNO, with MP2's correction to the basis limit and ωB97M-V's solvation. The separate reactants are the cluster alone, and the etchant with its waters, each at 1 mol/L but for water, which is pure. Every method's barrier is along the path whose top is the lowest found by ωB97M-V, though it may start from a minimum beside that path, and every method's highest free energy is on that same path, which needn't be the lowest by the other methods. These calculations missed their check against measurements. ωB97M-V's barriers are 13 kJ/mol (17%) off on average for molecules in water, and order 49 of 53 clearly different pairs rightly, but its differences are about as far off as the measured ones are large. Against films' etch rates it's 27 kJ/mol (30%) off for Si, Ge and their compounds, and 44 (54%) too low for metals' oxides. It orders only 24 of 35 clear pairs of films rightly, and wrongly makes nitride faster than silica in dilute HF, and Ge slower than Si in H₂O₂."], "members": [{"member": "Si(OH)₃–OSiH₃", "ωB97M-V": 73.0, "PBE0-D3(BJ)": 76.4, "r²SCAN-D4": 65.0, "LC-ωPBE-D3(BJ)": 78.0, "CCSD(T)": 82.2, "ωB97M-V in C-PCM": 80.8}, {"member": "Si(OH)₃–NHSiH₃", "ωB97M-V": 61.7, "PBE0-D3(BJ)": 63.7, "r²SCAN-D4": 55.7, "LC-ωPBE-D3(BJ)": 63.3, "CCSD(T)": 70.2, "ωB97M-V in C-PCM": 65.5}, {"member": "Si(OH)₃–CH₂SiH₃", "ωB97M-V": 164.6, "PBE0-D3(BJ)": 157.5, "r²SCAN-D4": 144.1, "LC-ωPBE-D3(BJ)": 164.7, "CCSD(T)": 175.3, "ωB97M-V in C-PCM": 167.0}], "agreement": {"margin": 4.0, "all methods": {"on_each_member's_sign": {"agree": 3, "disagree": 0}, "on_each_pair's_order": {"agree": 3, "disagree": 0}}, "PBE0-D3(BJ) against ωB97M-V": {"on_each_member's_sign": {"agree": 3, "disagree": 0}, "on_each_pair's_order": {"agree": 3, "disagree": 0}, "mean_difference": -0.567, "mean_absolute_difference_as_percent_of_the_mean_size": 4.2, "mean_absolute_difference_in_changes_between_members_as_percent_of_their_mean_size": 10.2}, "r²SCAN-D4 against ωB97M-V": {"on_each_member's_sign": {"agree": 3, "disagree": 0}, "on_each_pair's_order": {"agree": 3, "disagree": 0}, "mean_difference": -11.5, "mean_absolute_difference_as_percent_of_the_mean_size": 11.5, "mean_absolute_difference_in_changes_between_members_as_percent_of_their_mean_size": 14.1}, "LC-ωPBE-D3(BJ) against ωB97M-V": {"on_each_member's_sign": {"agree": 3, "disagree": 0}, "on_each_pair's_order": {"agree": 3, "disagree": 0}, "mean_difference": 2.23, "mean_absolute_difference_as_percent_of_the_mean_size": 2.2, "mean_absolute_difference_in_changes_between_members_as_percent_of_their_mean_size": 4.8}, "CCSD(T) against ωB97M-V": {"on_each_member's_sign": {"agree": 3, "disagree": 0}, "on_each_pair's_order": {"agree": 3, "disagree": 0}, "mean_difference": 9.47, "mean_absolute_difference_as_percent_of_the_mean_size": 9.5, "mean_absolute_difference_in_changes_between_members_as_percent_of_their_mean_size": 2.1}, "ωB97M-V in C-PCM against ωB97M-V": {"on_each_member's_sign": {"agree": 3, "disagree": 0}, "on_each_pair's_order": {"agree": 3, "disagree": 0}, "mean_difference": 4.67, "mean_absolute_difference_as_percent_of_the_mean_size": 4.7, "mean_absolute_difference_in_changes_between_members_as_percent_of_their_mean_size": 5.2}}}, {"quantity": "the free energy of the whole reaction with the neutral reagent, between separate molecules with no explicit water at 25 °C, in kJ/mol", "methods_and_checks": ["Each cluster is a free molecule, whose name gives the bond that breaks after a dash, or as atoms 1 and 2 of its SMILES, and one step's rate isn't a film's etch rate. The functionals' values are def2-TZVPD single points by PySCF 2.15.1, in SMD water unless another continuum is named, on B3LYP-D4's structures, which a learned potential proposed, and with B3LYP-D4's vibrations. Any CCSD(T) is Psi4 1.11's DLPNO, with MP2's correction to the basis limit and ωB97M-V's solvation. The separate reactants are the cluster alone, and the etchant with its waters, each at 1 mol/L but for water, which is pure.", "Against eight measured equilibria, ωB97M-V's net reactions are 28 kJ/mol (109%) too favourable for the four in which HF replaces a borate's OH, and 6 (47%) off on average for the rest.", "Against the NBS tables (Wagman et al., J. Phys. Chem. Ref. Data 11, Suppl. 2, 1982), ωB97M-V in SMD hydrates a lone HF 14 kJ/mol (43%) too weakly, and a water 4 kJ/mol (16%) too strongly, which by itself makes the side with HF too high."], "members": [{"member": "Si(OH)₃–OSiH₃", "ωB97M-V": -29.5, "PBE0-D3(BJ)": -27.8, "r²SCAN-D4": -32.4, "LC-ωPBE-D3(BJ)": -26.5, "CCSD(T)": -28.0, "ωB97M-V in C-PCM": -26.4}, {"member": "Si(OH)₃–NHSiH₃", "ωB97M-V": -71.6, "PBE0-D3(BJ)": -68.0, "r²SCAN-D4": -76.7, "LC-ωPBE-D3(BJ)": -66.6, "CCSD(T)": -71.5, "ωB97M-V in C-PCM": -73.3}, {"member": "Si(OH)₃–CH₂SiH₃", "ωB97M-V": -129.9, "PBE0-D3(BJ)": -123.0, "r²SCAN-D4": -136.6, "LC-ωPBE-D3(BJ)": -122.5, "CCSD(T)": -131.2, "ωB97M-V in C-PCM": -133.5}], "agreement": {"margin": 4.0, "all methods": {"on_each_member's_sign": {"agree": 3, "disagree": 0}, "on_each_pair's_order": {"agree": 3, "disagree": 0}}, "PBE0-D3(BJ) against ωB97M-V": {"on_each_member's_sign": {"agree": 3, "disagree": 0}, "on_each_pair's_order": {"agree": 3, "disagree": 0}, "mean_difference": 4.07, "mean_absolute_difference_as_percent_of_the_mean_size": 5.3, "mean_absolute_difference_in_changes_between_members_as_percent_of_their_mean_size": 5.2}, "r²SCAN-D4 against ωB97M-V": {"on_each_member's_sign": {"agree": 3, "disagree": 0}, "on_each_pair's_order": {"agree": 3, "disagree": 0}, "mean_difference": -4.9, "mean_absolute_difference_as_percent_of_the_mean_size": 6.4, "mean_absolute_difference_in_changes_between_members_as_percent_of_their_mean_size": 3.8}, "LC-ωPBE-D3(BJ) against ωB97M-V": {"on_each_member's_sign": {"agree": 3, "disagree": 0}, "on_each_pair's_order": {"agree": 3, "disagree": 0}, "mean_difference": 5.13, "mean_absolute_difference_as_percent_of_the_mean_size": 6.7, "mean_absolute_difference_in_changes_between_members_as_percent_of_their_mean_size": 4.4}, "CCSD(T) against ωB97M-V": {"on_each_member's_sign": {"agree": 3, "disagree": 0}, "on_each_pair's_order": {"agree": 3, "disagree": 0}, "mean_difference": 0.1, "mean_absolute_difference_as_percent_of_the_mean_size": 1.3, "mean_absolute_difference_in_changes_between_members_as_percent_of_their_mean_size": 2.8}, "ωB97M-V in C-PCM against ωB97M-V": {"on_each_member's_sign": {"agree": 3, "disagree": 0}, "on_each_pair's_order": {"agree": 3, "disagree": 0}, "mean_difference": -0.733, "mean_absolute_difference_as_percent_of_the_mean_size": 3.6, "mean_absolute_difference_in_changes_between_members_as_percent_of_their_mean_size": 6.7}}}]}